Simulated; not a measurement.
{"material": "amorphous Cu₇₂Nb₂₈", "nominal_atomic_percent": {"Cu": 72.0, "Nb": 28.0}, "how_its_cells_were_made": "The learned potential PET-MAD-S 1.6 cooled 6 melts of about 100 atoms (starting temperature 1700 to 1900 K) at 13 to 15 K/ps, with its pressure corrected to DFT's, to 45% of their starting temperature, and then to 300 K in a few ps. VASP, in r²SCAN at one k-point, without spin, then relaxed each glass's atoms and volume at 0 K. So fast a quench leaves more disorder than a real glass has, and the composition may really crystallise or unmix.", "caution": "Some of these results are doubtful; see the notes after them.", "cell": "Number 5 of 6. One cell's values scatter about the glass's.", "atoms_in_the_cell": {"Cu": 72, "Nb": 28}, "structure": {"method": "A learned potential's quench, relaxed in r²SCAN by VASP.", "cubic_cell_side_angstrom": 11.074, "positions_angstrom": {"Cu": [[9.33, 0.79, 1.11], [10.37, 3.12, 6.23], [0.48, 4.35, 4.63], [3.85, 3.52, 0.0], [10.78, 10.2, 4.45], [5.1, 5.54, 10.23], [7.68, 2.41, 2.0], [3.49, 1.26, 7.18], [7.27, 7.79, 5.26], [4.27, 5.53, 1.59], [4.33, 9.77, 9.53], [4.1, 7.57, 11.0], [5.9, 0.42, 6.0], [1.52, 0.3, 6.09], [3.28, 5.68, 8.15], [2.62, 8.08, 4.8], [8.75, 9.04, 8.73], [2.52, 8.1, 9.28], [2.47, 5.53, 5.45], [9.02, 0.09, 9.89], [6.77, 10.41, 9.76], [4.33, 4.74, 3.96], [2.02, 2.84, 5.88], [5.74, 2.56, 7.04], [0.69, 1.64, 4.15], [2.37, 3.49, 3.53], [0.25, 8.86, 9.48], [0.66, 8.53, 2.86], [7.96, 1.73, 5.64], [6.4, 3.84, 0.48], [9.25, 8.98, 6.39], [0.86, 6.28, 9.26], [5.36, 0.58, 8.39], [9.19, 9.98, 2.58], [8.16, 9.2, 0.25], [4.12, 4.03, 6.23], [3.3, 3.33, 8.47], [2.76, 5.62, 10.49], [6.49, 4.61, 2.78], [1.95, 10.46, 8.59], [2.23, 6.24, 3.2], [0.75, 9.17, 6.41], [10.57, 9.44, 0.6], [9.3, 7.62, 1.71], [1.24, 4.62, 7.33], [5.8, 1.46, 10.96], [6.52, 0.71, 3.57], [4.79, 7.47, 8.63], [5.55, 3.26, 9.34], [10.1, 0.74, 5.99], [7.1, 0.06, 1.28], [5.65, 5.19, 7.87], [10.59, 10.62, 8.01], [8.06, 6.35, 3.38], [0.31, 0.07, 2.18], [9.58, 1.84, 8.19], [7.34, 1.78, 9.05], [10.73, 5.1, 0.23], [7.75, 6.79, 7.58], [6.08, 2.87, 4.61], [5.64, 9.25, 0.45], [9.53, 8.11, 4.15], [6.84, 7.83, 9.71], [5.49, 6.83, 3.56], [8.06, 0.05, 7.45], [7.95, 10.3, 4.89], [9.29, 1.13, 3.6], [0.5, 7.05, 5.03], [1.88, 7.24, 7.1], [10.46, 7.35, 7.65], [8.59, 4.82, 1.38], [1.87, 4.6, 1.47]], "Nb": [[8.79, 3.82, 4.0], [3.66, 8.28, 2.31], [3.83, 1.39, 4.47], [6.71, 6.71, 1.02], [4.82, 2.65, 2.24], [1.03, 1.92, 8.09], [10.69, 5.8, 2.76], [2.26, 1.73, 1.6], [7.64, 5.21, 9.75], [9.45, 5.77, 5.75], [10.07, 4.61, 8.58], [2.22, 9.87, 0.4], [1.22, 7.28, 0.72], [6.9, 8.81, 2.73], [4.46, 11.05, 1.91], [5.06, 9.53, 4.52], [1.26, 3.42, 10.25], [4.65, 7.06, 6.12], [9.48, 7.07, 10.24], [0.37, 0.78, 10.58], [3.28, 1.11, 10.13], [8.0, 3.83, 7.27], [6.61, 5.25, 5.44], [6.35, 9.18, 7.31], [9.24, 2.88, 10.58], [10.79, 2.94, 1.98], [3.69, 9.63, 6.77], [2.34, 10.45, 3.68]]}}, "density": {"method": "The volume that VASP's r²SCAN gave after the learned potential's quench.", "known_error": "Against 31 measured amorphous metals it was 3% high on average, and its root-mean-square error in a change was 9%.", "g_per_cm3": 8.78}, "resistivity": {"method": "Calculated by the Kubo–Greenwood formula, in r²SCAN without spin, by our plane-wave PAW DFT code, at 500 eV on a shifted 3×3×3 mesh. The formula's delta function is broadened to a half-width of 0.1 eV at 1/e of its height. The conductivity is averaged over the axes. The structure is VASP's relaxed one, with no thermal motion, so the temperature enters only by the Fermi function. Spin–orbit coupling, localisation beyond the cell, and a real sample's impurities, voids and surfaces are left out.", "known_error": "It narrowly missed our bar on 93 measured amorphous metals with under 40% of Mn, Fe and Co. It was about 10% low on average, and the root-mean-square error of the logarithm was 26% (32% among films), against 53% for one constant. By a split made afterwards, the 71 that are based on transition metals give 21% against 28%, with 83% of clearly different pairs in the right order, where our bar is 85%. All ten that measure over 300 µΩ cm came out at 0.4 to 0.7 of that. Only one of the 93 held nitrogen, and none was a boride or phosphide of an early transition metal.", "at_300_k_microohm_cm": 134.0, "at_other_broadenings_microohm_cm": {"0.05 eV": 143.0, "0.2 eV": 131.0, "0.4 eV": 129.0}, "notes_on_the_results": {"cautions": ["Among the checked alloys that were calculated at 100 to 200 µΩ cm, one constant did as well as this method (22%), so a small difference from another such alloy may not be real."]}}, "density_of_states": {"method": "Our sums over the same levels, in r²SCAN without spin, by our plane-wave PAW DFT code, each broadened by exp(−x²/s²) with s = 0.15 eV, and counting both spins.", "known_error": "It wasn't checked against measurements. A measured Sommerfeld coefficient is larger than the bare one, by the electrons' coupling to vibrations and spins.", "at_the_fermi_level_per_ev_and_atom": 0.57}, "notes_on_the_results": {"caution": ["Some or all of this alloy's cells have partly unmixed, into domains about as wide as a cell. So the values can depend on the cell's size, and needn't be a uniform glass's."]}, "run_times": ["r²SCAN ground state and Kubo–Greenwood sums in our DFT code (100 atoms): 318 s on 16 vCPUs (AMD EPYC)."]}